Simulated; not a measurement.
{"formula": "GaAlAs2", "space_group": "R3m", "property": "dielectric response", "method": {"name": "r²SCAN perturbation theory, at 0 K", "program": "dft", "known_error": "In our tests against measurements, in r²SCAN, electronic permittivities of main-group and closed-shell compounds were typically 4% too high (65 crystals), and static ones under 20 were 4% off (85, mostly measured at room temperature)."}, "notes": ["In our tests on crystals that have gaps under 1.5 eV and no Pb or Bi, the electronic permittivity was up to 40% off.", "The indices and the reflectance, at normal incidence, hold well below the gap and above the vibrations, and the polarisability is by Clausius and Mossotti's relation. A single permittivity is a mean over directions, and the single index and the reflectance follow from the mean electronic permittivity. The principal indices are listed lowest first, and the birefringence is their spread.", "Tensors have x along a and y in the plane of a and b, and a Born tensor is that of the atom at its site's listed position, with a row for each direction of the field. An element's sites are numbered in the structure's order.", "The listed frequencies are harmonic, at Γ and transverse, with each degenerate set given once. Stability away from Γ wasn't calculated.", "The static permittivity is for a cell that keeps its shape, so it leaves out any part from a piezoelectric strain.", "The remaining notes are on the crystal's structure and ground state.", "The gap in r²SCAN is typically 20 to 30% too narrow, by our tests."], "caution": "Some of these results are doubtful; see the notes after them.", "structure": {"cell": {"a": 4.012, "c": 19.652}, "sites": [["Ga", "3a", 0, 0, 0], ["Al", "3a", 0, 0, 0.4995], ["As", "3a", 0, 0, 0.125], ["As", "3a", 0, 0, 0.6247]], "relaxed_in": "r²SCAN", "starting_structure": "a calculated one from the Materials Project"}, "values": {"static_permittivity": 11.8, "electronic_permittivity": 9.8, "ionic_permittivity": 2.01, "refractive_index": 3.13, "principal_refractive_indices": [3.112, 3.139, 3.139], "birefringence": 0.026, "reflectance_below_the_gap": 0.266, "electronic_polarisability_Å3_per_formula_unit": 16.3, "static_permittivity_tensor": [[11.8, 0, 0], [0, 11.8, 0], [0, 0, 11.7]], "electronic_permittivity_tensor": [[9.85, 0, 0], [0, 9.85, 0], [0, 0, 9.69]], "born_charges_e": [{"site": "Ga", "mean": 2.2, "tensor": [[2.23, 0, 0], [0, 2.23, 0], [0, 0, 2.14]]}, {"site": "Al", "mean": 2.13, "tensor": [[2.07, 0, 0], [0, 2.07, 0], [0, 0, 2.23]]}, {"site": "As1", "mean": -2.17, "tensor": [[-2.13, 0, 0], [0, -2.13, 0], [0, 0, -2.26]]}, {"site": "As2", "mean": -2.15, "tensor": [[-2.17, 0, 0], [0, -2.17, 0], [0, 0, -2.11]]}], "infrared_active_frequencies_cm-1": [71, 215, 246, 256, 359, 364], "permittivity_that_each_adds": [0.03, 0.0, 0.31, 0.63, 0.67, 0.37], "other_optical_frequencies_cm-1": [], "highest_polar_longitudinal_frequency_cm-1": 385}, "ground_state": {"method": "r²SCAN", "program": "dft", "energy_above_hull_meV_per_atom": 3, "magnetic_order": "none"}, "notes_on_the_results": {"notes": ["The k-mesh may be coarse for the vibrations. It wasn't refined further, since a small error in their forces would change the static permittivity by under 4%.", "The least direct gap is only 1.34 eV in r²SCAN, whose gaps are usually too narrow, so the electronic permittivity and the figures that follow from it may be too large. In our tests r²SCAN's ε∞ was 7% above measurement in GaAs, but 29% in Cu₂O, whose band edge has d states.", "Of the 2.01 that the ions add to the mean permittivity, 0.67 comes from the vibration at 359 cm⁻¹ (kinetic energy 74% Al and 26% As), 0.63 from that at 256 cm⁻¹ (50% Ga and 50% As) and 0.37 from that at 364 cm⁻¹ (85% Al and 15% As). The lowest vibration that adds 0.1 or more is at 246 cm⁻¹ (66% Ga and 32% As), and adds 0.31. The polar vibrations' mean frequency, weighted by what each adds and taken over inverse squares, is 295 cm⁻¹. That leaves out those under 246 cm⁻¹, which together add only 0.03.", "The lowest optical vibration's kinetic energy is 63% As, 21% Ga and 15% Al, and the highest one's 85% Al and 15% As."]}, "run_times": {"this_property": ["r²SCAN DFPT Γ-point phonons, permittivity and Born charges with their ground state (4 atoms, 256 k-points, 864-point k-mesh for the density and further k-points of its own for the field's response): 47 s on 4 vCPUs (AMD EPYC 9R45)."]}}